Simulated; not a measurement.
{"formula": "C11H11N3O", "space_group": "P-1", "property": "Bader charges", "method": {"name": "r²SCAN+rVV10, with Bader's analysis of the density", "program": "our DFT code", "known_error": "In our tests on over 100 crystals, our DFT code's and VASP's mean charges of an element differed by 0.01 e in the median, and by about 0.3 e at most, in perchlorates, where our DFT code's match a calculation with all the electrons."}, "notes": ["Sites are numbered by element in the order of the structure's list, and are given only where an element's atoms differ by 0.05 e or more.", "A Bader charge is not an oxidation state: in a salt it's usually smaller, and in an alloy it also counts how the atoms share the space.", "Our own script averages the atoms' charges, and gives any maximum of the density on a bond between two like atoms of a non-metal or metalloid to those atoms.", "The remaining notes are on the crystal's structure and ground state.", "In a crystal of molecules, the gap in r²SCAN+rVV10 was typically 35 to 45% narrower than by G₀W₀ in our tests."], "structure": {"cell": {"a": 7.737, "b": 7.949, "c": 8.711, "alpha": 78.22, "beta": 74.02, "gamma": 68.42}, "sites": [["C", "2i", 0.0334, 0.25, 0.4222], ["C", "2i", 0.0481, 0.4106, 0.2984], ["C", "2i", 0.0851, 0.7097, 0.0761], ["C", "2i", 0.0903, 0.3189, 0.8722], ["C", "2i", 0.1083, 0.4677, 0.7597], ["C", "2i", 0.2239, 0.4384, 0.2425], ["C", "2i", 0.242, 0.5881, 0.1331], ["C", "2i", 0.2633, 0.1924, 0.9301], ["C", "2i", 0.2982, 0.7606, 0.4647], ["C", "2i", 0.3061, 0.8916, 0.6612], ["C", "2i", 0.4169, 0.8184, 0.5182], ["H", "2i", 0.0201, 0.2805, 0.5426], ["H", "2i", 0.1012, 0.8259, -0.0084], ["H", "2i", 0.1079, 0.0794, 0.1297], ["H", "2i", 0.1621, 0.1323, 0.3966], ["H", "2i", 0.2462, 0.4868, 0.7208], ["H", "2i", 0.3474, 0.3428, 0.2854], ["H", "2i", 0.3206, 0.6972, 0.3596], ["H", "2i", 0.3576, 0.9783, 0.094], ["H", "2i", 0.3445, 0.9524, 0.7414], ["H", "2i", 0.3782, 0.6111, 0.093], ["H", "2i", 0.439, 0.1896, 0.5412], ["O", "2i", 0.4238, 0.1984, 0.8566], ["N", "2i", 0.1295, 0.8012, 0.5719], ["N", "2i", 0.1312, 0.881, 0.6936], ["N", "2i", 0.2388, 0.0704, 0.0577]], "relaxed_in": "r²SCAN+rVV10", "starting_structure": "a measured one from the Crystallography Open Database"}, "values": {"mean_charges_e": {"C": 0.23, "H": 0.16, "O": -1.26, "N": -1.0}, "charges_of_unlike_sites_e": {"C1": 0.37, "C2": -0.03, "C3": -0.04, "C4": -0.03, "C5": -0.04, "C6": -0.05, "C7": -0.04, "C8": 1.53, "C9": 0.39, "C10": 0.47, "C11": -0.03, "H1": 0.08, "H2": 0.07, "H3": 0.49, "H4": 0.07, "H5": 0.09, "H6": 0.06, "H7": 0.13, "H8": 0.5, "H9": 0.09, "H10": 0.07, "H11": 0.09, "N1": -0.89, "N2": -0.75, "N3": -1.36}, "mean_basin_volumes_Å3": {"C": 10.3, "H": 5.6, "O": 17.8, "N": 13.4}}, "ground_state": {"method": "r²SCAN+rVV10", "program": "our DFT code", "energy_above_hull_meV_per_atom": 191, "magnetic_order": "none"}, "run_times": {"this_property": ["Our DFT code, r²SCAN+rVV10 single point with Bader charges (52 atoms, 100 k-points): 19 s on 16 vCPUs (AMD EPYC)."]}}